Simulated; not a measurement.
{"material": "amorphous SiO₂/largely crystalline HfO₂ with an oxide layer of 50% Ba and 50% Po", "family": "dipole layers between amorphous silica and largely crystalline hafnia", "design": {"dopant": "Ba", "codopant": "Po", "share": 50}, "added_cations_1e14_per_cm2": {"Ba": 3.63, "Po": 3.63}, "method": "Learned potentials made this structure. NEP89 quenched the two films, and PET-MAD relaxed them, and then, with every mass set to 25 u, melted the middle of the stack at 5000 K, held it at 3200 K for 4.5 ps, cooled it to 1400 K in 9 ps and then to 100 K, and relaxed it. r²SCAN at 500 eV (PAW, Γ point, dipole correction) then relaxed it for up to 12 steps, towards 0.12 eV/Å. Atoms tagged 0 stayed where the potentials put them, and those tagged 2 moved as one body. The undoped stacks' and crystalline oxides' values were calculated beforehand in the DFT code, with the same PAW files. A threshold shift is the vacuum step of a blank, which is the same stack with a layer of HfO₂, less this stack's.", "check_against_measurements": "This method missed its check: for six elements, differences between mean shifts were 0.32 V off, where 0.25 was allowed and predicting no change gives 0.44. That supports a large change's direction, and not its size. The other quantities are unchecked. No measured shift was compared for Ba. No measured shift was compared for Po.", "limits": "There is no silicon channel, gate metal or fixed charge, and the layer was put at the interface by hand. The potentials have no explicit long-range electrostatics. PET-MAD's energies favour large dipoles more than r²SCAN's do, so it probably exaggerates differences between layers. The slab's free faces can set its gap. The melt's height is fixed by an assumed volume for each oxide, which the added thickness mostly repeats.", "note": "This is one small glass. Its step scatters from glass to glass by 0.6 to 1.2 V, depending on the layer, so only the mean of many is a prediction. A state's shares are as the DFT code divides it among the atoms, and another division would give other shares.", "zero_of_the_shifts": "The blank only adds HfO₂ to HfO₂, which should shift nothing, yet its vacuum step lies 0.26 ± 0.05 V from that of the stack with no layer, for an unknown cause. So the zero of these shifts is unsure by about that much, and those from the blank were mostly more negative than the measured ones.", "threshold_shift_of_all_cells_V": {"mean": -1.152, "standard_error": 0.073, "cells": 127, "mean_from_the_stack_with_no_layer": -0.888}, "r2SCAN": {"vacuum_step_hafnia_less_silica_eV": -0.776, "slab_gap_eV": 3.105, "highest_filled_state_shares": {"O": 0.93, "Si": 0.0, "Hf": 0.03, "Po": 0.02, "Ba": 0.01}, "lowest_empty_state_shares": {"O": 0.46, "Si": 0.03, "Hf": 0.0, "Po": 0.51, "Ba": 0.0}, "threshold_shift_V": -0.175, "largest_force_left_eV_per_angstrom": 0.212, "dopants": {"Ba": {"effective_coordination_number": 5.63, "oxygen_bond_angstrom": 2.703, "share_of_its_oxygens_on_Si": 0.36, "share_of_its_oxygens_on_Hf": 0.55}, "Po": {"effective_coordination_number": 3.56, "oxygen_bond_angstrom": 2.058, "share_of_its_oxygens_on_Si": 0.57, "share_of_its_oxygens_on_Hf": 0.21}}, "Si_O_Si_bridges": 42, "oxygens_on_one_Si": 12, "O_O_bonds": 0}, "structure_from_the_learned_potentials": {"cell_angstrom": [10.5, 10.5, 30.0], "elements": "O O O O Si O O Si O O O Si O O Si O O Si O O O O O O O O O O Si O Si O Si O O Si O Si O O O O Si O Si O O Si O O Si Si Si O O Si O O O O O Si Si O Si Si O Si Si Si O O O O O O O O O O Hf Hf Hf Hf Hf O Hf O O Hf Hf O O O O O O O O Hf O O O Hf Hf O Hf O O Hf Hf O Hf O O Hf O O O O O O Hf O O Hf Hf Hf O O Hf Hf Hf O Hf O O O O O O O O O Po O O O O O Po Ba O O Ba O O Ba Po O Ba O O Po", "tags": "01000010101100001000110010110110011101110110101010101000111111100011011021212121222121112212122222112212122111122221211112211211211122221111122111111111111111111111", "positions_angstrom": [[1.927, 1.31, 7.819], [7.398, 5.95, 12.513], [3.949, 4.829, 6.048], [0.362, 1.265, 5.698], [1.901, 1.433, 6.186], [4.692, 8.739, 5.564], [2.48, 10.449, 20.962], [2.369, 4.428, 6.178], [1.462, 1.377, 12.723], [0.579, 6.617, 7.622], [0.718, 6.798, 12.18], [6.818, 5.045, 13.776], [9.398, 4.539, 7.399], [5.057, 4.369, 8.249], [8.849, 8.543, 6.244], [2.846, 0.21, 5.672], [0.807, 9.391, 12.204], [0.757, 1.27, 8.936], [10.086, 7.746, 5.523], [2.122, 8.178, 6.043], [9.597, 0.814, 11.608], [8.924, 4.288, 11.146], [7.41, 8.107, 5.611], [7.438, 3.297, 8.624], [5.426, 2.759, 10.354], [5.612, 6.641, 6.858], [4.91, 7.936, 9.748], [2.599, 8.168, 10.828], [5.364, 5.053, 6.818], [0.925, 4.033, 12.001], [3.999, 6.553, 13.792], [6.166, 9.104, 7.682], [8.04, 3.655, 7.147], [3.467, 2.583, 14.062], [0.275, 5.211, 9.719], [9.066, 8.126, 9.453], [9.86, 1.13, 8.131], [0.678, 0.428, 11.682], [4.414, 1.229, 12.109], [0.388, 2.66, 9.824], [2.357, 2.89, 5.625], [8.352, 9.394, 10.187], [7.874, 5.557, 11.005], [6.804, 4.389, 6.337], [1.927, 2.047, 14.158], [1.598, 4.3, 7.634], [8.414, 9.415, 12.947], [5.981, 8.136, 6.374], [6.924, 0.557, 11.582], [1.528, 5.65, 5.423], [5.38, 0.259, 11.24], [9.491, 1.085, 6.544], [6.098, 3.832, 9.369], [8.904, 10.156, 6.092], [3.611, 9.394, 7.87], [0.962, 7.053, 6.105], [8.679, 8.413, 15.451], [0.124, 8.166, 9.932], [8.432, 6.778, 10.116], [1.249, 0.335, 10.154], [6.509, 5.095, 10.288], [8.341, 10.249, 11.587], [4.158, 8.06, 11.18], [8.875, 8.168, 7.818], [4.966, 9.235, 8.761], [0.256, 5.11, 8.137], [4.365, 6.846, 12.222], [10.464, 3.96, 10.685], [3.306, 9.262, 6.27], [1.045, 8.065, 11.259], [5.128, 0.069, 9.659], [8.444, 2.309, 6.324], [2.534, 6.525, 24.515], [2.416, 5.343, 20.945], [2.53, 1.276, 24.518], [4.588, 10.361, 18.749], [6.032, 8.965, 24.573], [9.676, 3.247, 17.412], [4.279, 1.315, 22.563], [9.602, 8.035, 20.578], [9.532, 5.154, 23.043], [4.282, 2.569, 24.147], [0.783, 7.817, 24.145], [0.551, 1.861, 16.981], [7.781, 7.818, 24.145], [7.794, 0.128, 18.783], [0.862, 6.857, 20.376], [9.549, 0.263, 20.8], [7.781, 1.318, 22.562], [0.782, 2.567, 24.146], [0.992, 1.202, 20.448], [2.532, 8.966, 24.577], [0.471, 0.562, 18.565], [0.784, 4.039, 22.757], [0.778, 1.317, 22.561], [2.532, 3.717, 24.575], [9.531, 6.522, 24.515], [7.779, 6.568, 22.56], [0.518, 8.145, 18.358], [9.505, 9.365, 19.058], [6.03, 6.524, 24.515], [9.532, 3.713, 24.568], [6.189, 9.661, 16.532], [2.534, 10.404, 23.048], [7.778, 6.824, 20.369], [6.032, 1.276, 24.518], [6.032, 5.154, 23.044], [4.19, 4.85, 19.051], [9.47, 5.448, 20.926], [9.516, 4.178, 19.246], [6.184, 4.036, 19.227], [7.782, 9.291, 22.757], [6.032, 10.404, 23.047], [9.532, 8.962, 24.568], [6.032, 3.716, 24.572], [7.551, 1.186, 20.451], [4.28, 6.566, 22.558], [6.023, 7.865, 20.301], [0.867, 8.142, 15.524], [2.822, 2.291, 20.115], [6.105, 5.394, 20.865], [4.282, 4.039, 22.758], [4.282, 7.816, 24.145], [7.838, 5.414, 18.836], [2.04, 3.083, 17.568], [7.782, 2.569, 24.146], [5.977, 8.998, 18.333], [4.329, 6.706, 20.151], [4.282, 9.289, 22.758], [6.04, 3.521, 17.379], [2.28, 4.048, 19.339], [4.271, 0.854, 20.371], [9.534, 10.404, 23.045], [0.786, 9.29, 22.759], [2.532, 5.154, 23.045], [7.781, 4.04, 22.756], [6.05, 10.477, 21.016], [7.902, 4.976, 14.903], [8.026, 2.992, 19.809], [8.008, 8.065, 18.574], [5.701, 2.295, 20.083], [9.532, 1.272, 24.518], [0.781, 6.565, 22.561], [0.679, 5.425, 18.932], [2.348, 8.012, 17.016], [6.216, 3.561, 13.262], [4.895, 9.324, 11.921], [1.677, 1.052, 15.395], [2.611, 7.72, 20.091], [2.858, 5.361, 13.754], [0.806, 5.249, 13.634], [7.256, 1.562, 16.491], [1.0, 3.343, 14.601], [4.626, 7.471, 18.194], [9.341, 6.331, 16.662], [3.728, 7.754, 14.765], [2.15, 6.1, 16.786], [6.361, 8.606, 14.349], [10.071, 9.575, 14.698], [5.408, 5.809, 14.29], [3.949, 4.289, 16.249], [9.624, 0.548, 16.105], [0.455, 3.076, 20.091], [4.45, 3.242, 12.216]]}, "structure_after_r2SCAN": {"cell_angstrom": [10.5, 10.5, 30.0], "elements": "O O O O Si O O Si O O O Si O O Si O O Si O O O O O O O O O O Si O Si O Si O O Si O Si O O O O Si O Si O O Si O O Si Si Si O O Si O O O O O Si Si O Si Si O Si Si Si O O O O O O O O O O Hf Hf Hf Hf Hf O Hf O O Hf Hf O O O O O O O O Hf O O O Hf Hf O Hf O O Hf Hf O Hf O O Hf O O O O O O Hf O O Hf Hf Hf O O Hf Hf Hf O Hf O O O O O O O O O Po O O O O O Po Ba O O Ba O O Ba Po O Ba O O Po", "tags": "01000010101100001000110010110110011101110110101010101000111111100011011021212121222121112212122222112212122111122221211112211211211122221111122111111111111111111111", "positions_angstrom": [[1.927, 1.31, 7.819], [7.432, 5.693, 12.565], [3.949, 4.829, 6.048], [0.362, 1.265, 5.698], [1.901, 1.433, 6.186], [4.692, 8.739, 5.564], [2.268, 9.434, 20.975], [2.369, 4.428, 6.178], [1.392, 1.377, 12.601], [0.579, 6.617, 7.622], [0.626, 6.795, 12.328], [6.734, 4.659, 13.68], [9.398, 4.539, 7.399], [5.057, 4.369, 8.249], [8.849, 8.543, 6.244], [2.846, 0.21, 5.672], [0.885, 9.336, 12.168], [0.757, 1.27, 8.936], [10.086, 7.746, 5.523], [2.122, 8.178, 6.043], [9.541, 0.659, 11.593], [8.933, 4.184, 11.081], [7.41, 8.107, 5.611], [7.438, 3.297, 8.624], [5.284, 2.686, 10.273], [5.612, 6.641, 6.858], [4.863, 7.854, 9.63], [2.577, 7.915, 10.833], [5.364, 5.053, 6.818], [0.944, 4.038, 11.971], [4.032, 6.285, 13.557], [6.166, 9.104, 7.682], [8.04, 3.655, 7.147], [3.331, 2.362, 14.072], [0.29, 5.198, 9.716], [9.03, 8.041, 9.465], [9.86, 1.13, 8.131], [0.633, 0.341, 11.641], [4.37, 0.979, 12.122], [0.436, 2.643, 9.819], [2.357, 2.89, 5.625], [8.274, 9.278, 10.199], [7.862, 5.431, 11.008], [6.804, 4.389, 6.337], [1.766, 1.896, 14.123], [1.598, 4.3, 7.634], [8.483, 9.154, 12.941], [5.981, 8.136, 6.374], [6.885, 0.33, 11.75], [1.528, 5.65, 5.423], [5.372, -0.006, 11.336], [9.491, 1.085, 6.544], [6.056, 3.759, 9.372], [8.904, 10.156, 6.092], [3.611, 9.394, 7.87], [0.962, 7.053, 6.105], [8.928, 7.421, 15.134], [0.076, 8.071, 9.98], [8.388, 6.675, 10.111], [1.202, 0.273, 10.108], [6.481, 4.981, 10.332], [8.322, 10.06, 11.646], [4.158, 7.786, 11.088], [8.875, 8.168, 7.818], [4.966, 9.235, 8.761], [0.256, 5.11, 8.137], [4.422, 6.444, 11.951], [10.486, 3.934, 10.672], [3.306, 9.262, 6.27], [1.028, 7.957, 11.293], [5.169, -0.017, 9.736], [8.444, 2.309, 6.324], [2.319, 5.502, 24.545], [2.199, 4.375, 20.964], [2.315, 0.253, 24.548], [4.349, 9.303, 18.77], [5.817, 7.942, 24.604], [9.505, 2.287, 17.402], [4.064, 0.292, 22.594], [9.349, 7.029, 20.702], [9.318, 4.131, 23.074], [4.067, 1.545, 24.178], [0.568, 6.794, 24.176], [0.413, 0.972, 17.016], [7.566, 6.795, 24.175], [7.572, -0.877, 18.871], [0.608, 5.816, 20.428], [9.337, -0.724, 20.85], [7.566, 0.295, 22.593], [0.567, 1.544, 24.176], [0.79, 0.219, 20.48], [2.318, 7.943, 24.607], [0.287, -0.424, 18.599], [0.569, 3.016, 22.788], [0.563, 0.294, 22.592], [2.317, 2.694, 24.605], [9.316, 5.499, 24.546], [7.564, 5.544, 22.591], [0.268, 7.164, 18.569], [9.271, 8.406, 19.199], [5.815, 5.501, 24.546], [9.317, 2.69, 24.599], [6.2, 8.646, 16.621], [2.319, 9.381, 23.079], [7.575, 5.816, 20.429], [5.817, 0.252, 24.548], [5.817, 4.131, 23.075], [4.001, 3.863, 19.097], [9.291, 4.43, 20.944], [9.317, 3.196, 19.246], [5.993, 3.037, 19.231], [7.567, 8.268, 22.788], [5.817, 9.381, 23.078], [9.318, 7.939, 24.599], [5.818, 2.693, 24.602], [7.317, 0.218, 20.514], [4.065, 5.542, 22.589], [5.833, 6.856, 20.38], [1.061, 7.983, 15.932], [2.615, 1.275, 20.109], [5.897, 4.371, 20.888], [4.067, 3.016, 22.788], [4.067, 6.793, 24.176], [7.649, 4.427, 18.874], [1.899, 2.237, 17.548], [7.567, 1.545, 24.176], [5.84, 8.006, 18.391], [4.167, 5.669, 20.195], [4.067, 8.266, 22.789], [5.846, 2.64, 17.366], [2.093, 3.047, 19.353], [4.057, -0.165, 20.386], [9.319, 9.381, 23.076], [0.571, 8.267, 22.789], [2.317, 4.13, 23.075], [7.566, 3.017, 22.787], [5.83, 9.476, 21.035], [7.711, 4.424, 14.872], [7.827, 1.96, 19.726], [7.831, 7.068, 18.643], [5.495, 1.279, 20.066], [9.317, 0.249, 24.548], [0.566, 5.542, 22.591], [0.472, 4.443, 18.931], [2.162, 7.301, 17.582], [6.087, 3.277, 13.014], [4.9, 9.018, 11.894], [1.346, 0.77, 15.193], [2.404, 6.663, 19.917], [2.863, 5.122, 13.625], [0.844, 5.122, 13.66], [7.137, 0.63, 16.646], [0.897, 3.234, 14.542], [4.524, 6.434, 18.228], [9.176, 5.461, 16.693], [3.828, 7.603, 14.331], [1.949, 5.526, 16.792], [6.496, 8.078, 14.25], [10.206, 8.856, 14.691], [5.349, 5.455, 14.168], [3.912, 3.916, 16.286], [9.503, -0.312, 16.074], [0.258, 2.09, 20.094], [4.287, 2.956, 12.143]]}, "run_times": ["melt and quench of 2 cells with the learned potential PET-MAD, 64 runs (164 atoms): 2,503 to 6,316 s each on 4 vCPUs (AMD EPYC, Intel Xeon).", "r²SCAN relaxation, 127 runs (164 atoms): 469 to 2,619 s each on 16 vCPUs (AMD EPYC, Intel Xeon).", "HSE06 single point, 4 runs (164 atoms): 750 to 1,124 s each on 16 vCPUs (AMD EPYC, Intel Xeon)."]}